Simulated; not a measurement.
{"formula": "C3H3LiMnO6", "space_group": "P2_13", "property": "electric field gradients and quadrupole couplings", "method": {"name": "r²SCAN+U+rVV10 (U = 1.7 eV on Mn)", "program": "dft", "known_error": "In our tests on 74 crystals, none a known magnet or with a U, 83 quadrupole couplings lay typically 10% from the measured ones, but small ones can be far off, and in four salts with nearly degenerate d orbitals Fe's Mössbauer splittings were mostly 1.6 to 3 times too large."}, "notes": ["The gradients are for atoms at rest. Vzz is the tensor's principal value of largest size. A coupling is the size of eQVzz/h, for the isotope's tabulated quadrupole moment Q (Stone, IAEA, INDC(NDS)-0833, 2021). A site's number counts its element's sites in the structure's order.", "The gradients are those of the magnetic state, whose order, uneven filling of the orbitals or slight distortion can give a site a gradient or an asymmetry that the structure's symmetry forbids. Where it makes a site's atoms differ, the largest is given. An NQR line leaves out the hyperfine field of that order, which would split it.", "Our tests had no ²H. Where water or a CH₃, NH₃ or NH₄ group turns, a measured coupling is an average, and can be far smaller.", "The remaining notes are on the crystal's structure and ground state.", "In our tests on oxides of divalent Mn or Ni, the gap in r²SCAN with a U was mostly too narrow, by up to 1.8 eV.", "r²SCAN+U+rVV10 can choose the wrong magnetic order, or give one to a crystal that really has none."], "caution": "The crystal's structure or ground state is in some doubt; see the notes after the results.", "values": {"sites": {"Li": {"Vzz_1e21_V_per_m2": -0.009, "asymmetry": 0.0, "isotope": "7Li", "quadrupole_coupling_size_MHz": 0.0084, "highest_NQR_line_MHz": 0.0042}, "Mn": {"Vzz_1e21_V_per_m2": 1.71, "asymmetry": 0.0, "Vzz_axis": "along ⟨111⟩", "isotope": "55Mn", "quadrupole_coupling_size_MHz": 13.6, "highest_NQR_line_MHz": 4.08}, "H": {"Vzz_1e21_V_per_m2": 2.51, "asymmetry": 0.04, "isotope": "2H", "quadrupole_coupling_size_MHz": 0.173, "highest_NQR_line_MHz": 0.132}, "C": {"Vzz_1e21_V_per_m2": 3.94, "asymmetry": 0.4}, "O1": {"Vzz_1e21_V_per_m2": -12.5, "asymmetry": 0.56, "isotope": "17O", "quadrupole_coupling_size_MHz": 7.73, "highest_NQR_line_MHz": 2.2}, "O2": {"Vzz_1e21_V_per_m2": -11.8, "asymmetry": 0.61, "isotope": "17O", "quadrupole_coupling_size_MHz": 7.32, "highest_NQR_line_MHz": 2.07}}}, "structure": {"cell": {"a": 8.658}, "sites": [["Li", "4a", 0.0814, 0.0814, 0.0814], ["Mn", "4a", 0.6125, 0.6125, 0.6125], ["H", "12b", 0.0288, 0.4526, 0.7621], ["C", "12b", 0.0165, 0.2386, 0.4047], ["O", "12b", 0.0512, 0.1223, 0.3258], ["O", "12b", 0.0513, 0.8565, 0.1453]], "relaxed_in": "r²SCAN+U+rVV10 (U = 1.7 eV on Mn)", "starting_structure": "a calculated one from the Materials Cloud three-dimensional crystals database, as copied in the data set Massive Atomic Diversity"}, "ground_state": {"method": "r²SCAN+U+rVV10", "program": "dft", "energy_above_hull_meV_per_atom": 141, "magnetic_order": "antiferromagnetic", "kind_of_order_is_decided_in_this_method": false}, "notes_on_the_results": {"notes": ["Among the atoms of Mn, Vzz lies along 4 different directions.", "By Löwdin's projections, Mn's d orbitals hold 5.20 electrons, and dxy + dx²−y² − (dxz + dyz)/2 − dz² is +0.01, with z along the axis of Vzz. These counts move charge from anions to cations, so they compare only between sites with like neighbours, and to about 0.03 electron. A positive imbalance makes Vzz more positive, but uneven p orbitals, which aren't counted, often outweigh it.", "The remaining notes are on the crystal's structure and ground state.", "The magnetic order is undecided, since the lowest states are too close to rank with confidence.", "The gap depends on the order: in r²SCAN+U+rVV10 and on the same k-points, another state, with a net moment of 5.0 μB per formula unit, has a gap that is 0.09 eV narrower."]}, "run_times": {"this_property": ["r²SCAN+U+rVV10 single point with electric field gradients (56 atoms, 54 k-points, spin-polarised): 1.8 min on 16 vCPUs (AMD EPYC).", "r²SCAN+U+rVV10 single point (56 atoms, 54 k-points, spin-polarised): 2.3 min on 16 vCPUs (AMD EPYC).", "Together these used 65 vCPU-minutes."]}}